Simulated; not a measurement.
{"material": "amorphous Sc₁O₁.₀₉N₀.₂₇ on SiGe", "family": "amorphous insulators on silicon, germanium and other cubic channels", "design": {"channel": "SiGe", "host": "Sc", "guest": null, "share": 0.3, "nitrogen": 0.2}, "what": "one periodic stack of amorphous Sc₁O₁.₀₉N₀.₂₇ and SiGe(001), with two interfaces", "formula": "Sc54Ge44N18O70Si44", "method": "A stack is periodic, with two abrupt interfaces on SiGe(001), and has no native oxide, interlayer, hydrogen or fixed charge. The insulator has just enough extra anions to take the electrons of the faces' cut bonds. The channel is an unstrained, ordered cell of eight atoms, and not a random alloy. The insulator was melted and quenched between the faces by the learned potential PET-MAD, with every mass set to 25 u, under restraints that keep the channel whole, its back bonds free of anions, the anions apart and the film unpolarised. Then r²SCAN relaxed it for up to about eight steps at one k-point, with the channel's inner planes held, and lined up the two sides by the potentials at their atoms. The insulator's edges are medians over 6 cells of the glass alone, which PET-MAD quenched and r²SCAN relaxed. They are from PBE0 with 1/ε∞ of exact exchange, in one snapshot of PET-MAD's zero-point and 300 K vibrations. The channel's edges are HSE06's at r²SCAN's lattice, with the valence edge raised as spin–orbit coupling raises r²SCAN's. The code is our DFT code, but for the channel's lattice and spin–orbit shift and the glass's ε∞, which are VASP's.", "check_against_measurements": {"summary": "This method failed its check, against internal photoemission from one group on 12 channels and photoemission from seven groups on silicon. Between channels, a change in the insulator's conduction edge over the channel's valence edge was 0.68 eV off (root mean square), where 0.5 was allowed and predicting no change gives 0.70. A change of insulator was 0.69 eV off for electrons, against 0.64, and 0.87 for holes, against 0.92. Without silica, both were about twice as far off as predicting no change. Against internal photoemission, the conduction edges of insulators other than silica lay 0.5 eV too low on silicon, on average, and 0.5 eV too high on germanium. Barriers for holes were 0.7 eV too high on average, and Al₂O₃'s and HfO₂'s on silicon 0.9 to 2.3 eV too high. Nine of the alloy channels weren't compared, SiGe among them. The channel's gap, which the barrier for electrons subtracts, is unchecked, as are the density, the permittivity and the bonds.", "properties": {}}, "caveats": ["The potential feels no long-range field, and it sets where the ions near the interface end up, and so the interface's dipole. Melting eight pairs again in r²SCAN moved their mean barriers by up to 0.7 eV, and the standard errors leave that out.", "A stack has a gap if r²SCAN gives it over 0.3 eV at its one k-point. The others are averaged in, and the mean is unsound if they are the majority.", "By our own rule, a cell is partly crystallised if its cations' strongest Bragg peak is over half a perfect crystal's. Glassy ones have 0.15 to 0.4 of it, and some lie between.", "The hybrid's gaps of these glasses can miss those of real films by about 2 eV either way. Silica's is 9.9 eV against a measured 8.9 (Afanas'ev and Stesmans, 2000)."], "this_stack": {"electron_barrier_ev": 1.516, "hole_barrier_ev": 1.864, "r2scan_gap_at_one_k_point_ev": 0.038}, "mean_of_all_stacks": {"electron_barrier_ev": 1.619, "hole_barrier_ev": 1.759, "percent_with_a_gap": 70.0}, "partly_crystallised": false, "strongest_bragg_peak_of_the_cations": 0.357, "mean_atom_of_the_channel_faces": {"bonds_to_insulator_anions": 2.0, "bonds_to_insulator_cations": 0.062, "bonds_along_the_face": 0.0, "share_with_under_four_bonds": 0.062}, "largest_force_left_ev_angstrom": 0.129, "quench_ps": 13.8, "structure_from_learned_potential": {"lattice_angstrom": [[11.106, 0.0, 0.0], [0.0, 11.106, 0.0], [0.0, 0.0, 30.74]], "sites_fractional": [["Si", 0.9845, 0.9693, 0.4557], ["Ge", 0.2797, 0.2846, 0.4606], ["Si", 0.0539, 0.5117, 0.463], ["Ge", 0.2384, 0.7258, 0.4443], ["Si", 0.527, 0.0291, 0.4592], ["Ge", 0.744, 0.2248, 0.4466], ["Si", 0.4697, 0.4833, 0.4588], ["Ge", 0.7715, 0.7735, 0.4445], ["Si", 0.1323, 0.3778, 0.4095], ["Ge", 0.3824, 0.1301, 0.4132], ["Si", 0.1204, 0.8739, 0.4069], ["Ge", 0.3826, 0.6116, 0.4031], ["Si", 0.6172, 0.3796, 0.4118], ["Ge", 0.889, 0.1118, 0.405], ["Si", 0.6181, 0.8856, 0.4067], ["Ge", 0.8948, 0.6109, 0.4129], ["Si", 0.0078, 0.2514, 0.3633], ["Ge", 0.2496, 0.0049, 0.3648], ["Si", 0.0016, 0.7457, 0.3626], ["Ge", 0.246, 0.4975, 0.3597], ["Si", 0.5037, 0.2517, 0.364], ["Ge", 0.7472, 0.0013, 0.3601], ["Si", 0.504, 0.75, 0.3621], ["Ge", 0.7487, 0.5016, 0.3654], ["Si", 0.1223, 0.125, 0.3161], ["Ge", 0.3778, 0.375, 0.3161], ["Si", 0.1223, 0.625, 0.3161], ["Ge", 0.3778, 0.875, 0.3161], ["Si", 0.6223, 0.125, 0.3161], ["Ge", 0.8778, 0.375, 0.3161], ["Si", 0.6223, 0.625, 0.3161], ["Ge", 0.8778, 0.875, 0.3161], ["Si", 0.0027, 0.0, 0.271], ["Ge", 0.2472, 0.25, 0.271], ["Si", 0.0027, 0.5, 0.271], ["Ge", 0.2472, 0.75, 0.271], ["Si", 0.5027, 0.0, 0.271], ["Ge", 0.7472, 0.25, 0.271], ["Si", 0.5027, 0.5, 0.271], ["Ge", 0.7472, 0.75, 0.271], ["Si", 0.1223, 0.375, 0.2258], ["Ge", 0.3778, 0.125, 0.2258], ["Si", 0.1223, 0.875, 0.2258], ["Ge", 0.3778, 0.625, 0.2258], ["Si", 0.6223, 0.375, 0.2258], ["Ge", 0.8778, 0.125, 0.2258], ["Si", 0.6223, 0.875, 0.2258], ["Ge", 0.8778, 0.625, 0.2258], ["Si", 0.0027, 0.25, 0.1806], ["Ge", 0.2472, 0.0, 0.1806], ["Si", 0.0027, 0.75, 0.1806], ["Ge", 0.2472, 0.5, 0.1806], ["Si", 0.5027, 0.25, 0.1806], ["Ge", 0.7472, 0.0, 0.1806], ["Si", 0.5027, 0.75, 0.1806], ["Ge", 0.7472, 0.5, 0.1806], ["Si", 0.1223, 0.125, 0.1355], ["Ge", 0.3778, 0.375, 0.1355], ["Si", 0.1223, 0.625, 0.1355], ["Ge", 0.3778, 0.875, 0.1355], ["Si", 0.6223, 0.125, 0.1355], ["Ge", 0.8778, 0.375, 0.1355], ["Si", 0.6223, 0.625, 0.1355], ["Ge", 0.8778, 0.875, 0.1355], ["Si", 0.9988, 0.0078, 0.0881], ["Ge", 0.2495, 0.2451, 0.0909], ["Si", 0.006, 0.5035, 0.0887], ["Ge", 0.2398, 0.7524, 0.0882], ["Si", 0.5066, 0.0047, 0.0901], ["Ge", 0.749, 0.2468, 0.0892], ["Si", 0.4986, 0.5077, 0.09], ["Ge", 0.7506, 0.7519, 0.0866], ["Si", 0.1265, 0.3694, 0.0463], ["Ge", 0.3918, 0.1378, 0.0453], ["Si", 0.128, 0.8944, 0.0428], ["Ge", 0.3689, 0.6278, 0.0423], ["Si", 0.6381, 0.3945, 0.0492], ["Ge", 0.872, 0.1242, 0.0384], ["Si", 0.6271, 0.8892, 0.0429], ["Ge", 0.8979, 0.6385, 0.0399], ["Si", 0.9818, 0.2788, 0.9994], ["Ge", 0.2862, 0.9957, 0.9984], ["Si", 0.0114, 0.789, 0.9905], ["Ge", 0.2648, 0.4616, 0.9936], ["Si", 0.5074, 0.2846, 0.0053], ["Ge", 0.7664, 0.9797, 0.9783], ["Si", 0.4823, 0.7801, 0.0037], ["Ge", 0.7673, 0.5054, 0.9965], ["Sc", 0.9499, 0.0604, 0.7861], ["Sc", 0.9691, 0.72, 0.6302], ["O", 0.8839, 0.8536, 0.9741], ["O", 0.9024, 0.5975, 0.9177], ["Sc", 0.2255, 0.5362, 0.6353], ["O", 0.5992, 0.1695, 0.8705], ["Sc", 0.6867, 0.2419, 0.9201], ["N", 0.0455, 0.5495, 0.6365], ["N", 0.5448, 0.0943, 0.7823], ["Sc", 0.7711, 0.7526, 0.5517], ["O", 0.3809, 0.4679, 0.8466], ["Sc", 0.4957, 0.9937, 0.6739], ["O", 0.9957, 0.7119, 0.6989], ["O", 0.5424, 0.6668, 0.6668], ["O", 0.8807, 0.8743, 0.4717], ["N", 0.3814, 0.3899, 0.4899], ["Sc", 0.2419, 0.6812, 0.5365], ["O", 0.6582, 0.8905, 0.6532], ["O", 0.2347, 0.0568, 0.948], ["Sc", 0.4933, 0.4953, 0.6746], ["O", 0.3844, 0.912, 0.8761], ["Sc", 0.0282, 0.5257, 0.804], ["O", 0.0922, 0.7615, 0.9471], ["O", 0.7818, 0.5865, 0.7359], ["O", 0.3127, 0.44, 0.6817], ["Sc", 0.0367, 0.9668, 0.5697], ["Sc", 0.0059, 0.2712, 0.7284], ["Sc", 0.9653, 0.0136, 0.6843], ["N", 0.4524, 0.7767, 0.8062], ["Sc", 0.3741, 0.7274, 0.7212], ["N", 0.2571, 0.6279, 0.7683], ["O", 0.8949, 0.346, 0.6809], ["Sc", 0.8034, 0.6989, 0.8009], ["Sc", 0.9733, 0.2561, 0.625], ["O", 0.6411, 0.2989, 0.7423], ["Sc", 0.4646, 0.0592, 0.8469], ["O", 0.0369, 0.9461, 0.7419], ["Sc", 0.2104, 0.23, 0.9212], ["O", 0.6905, 0.7457, 0.4936], ["O", 0.3374, 0.1007, 0.6976], ["O", 0.6393, 0.6016, 0.8146], ["Sc", 0.9962, 0.4459, 0.9178], ["O", 0.9955, 0.7042, 0.7981], ["O", 0.2015, 0.2388, 0.5107], ["O", 0.6387, 0.6399, 0.8971], ["O", 0.0196, 0.4245, 0.5042], ["O", 0.0516, 0.9037, 0.6426], ["Sc", 0.2907, 0.3432, 0.5609], ["O", 0.1533, 0.302, 0.6063], ["O", 0.0812, 0.1556, 0.6787], ["Sc", 0.5447, 0.2734, 0.6125], ["Sc", 0.7047, 0.1919, 0.7985], ["Sc", 0.7427, 0.2349, 0.6922], ["N", 0.0626, 0.4427, 0.7447], ["Sc", 0.2747, 0.8265, 0.92], ["Sc", 0.2583, 0.4535, 0.7431], ["O", 0.5884, 0.4035, 0.9058], ["Sc", 0.4738, 0.2107, 0.7384], ["Sc", 0.6601, 0.4769, 0.7648], ["Sc", 0.5778, 0.9003, 0.7771], ["O", 0.635, 0.3863, 0.5642], ["Sc", 0.5088, 0.7817, 0.5107], ["O", 0.9677, 0.1408, 0.5706], ["Sc", 0.3844, 0.0313, 0.5671], ["O", 0.4973, 0.8656, 0.7193], ["O", 0.3574, 0.2074, 0.8696], ["N", 0.1048, 0.2521, 0.8687], ["O", 0.2542, 0.861, 0.7449], ["Sc", 0.9436, 0.5341, 0.6968], ["O", 0.3308, 0.7804, 0.489], ["O", 0.7314, 0.8203, 0.7574], ["N", 0.1996, 0.4341, 0.9396], ["O", 0.6874, 0.8965, 0.9346], ["O", 0.4218, 0.443, 0.6031], ["O", 0.8588, 0.5188, 0.821], ["Sc", 0.2141, 0.0378, 0.7423], ["O", 0.423, 0.6992, 0.5628], ["O", 0.5883, 0.2082, 0.9717], ["O", 0.0381, 0.0316, 0.4998], ["O", 0.1685, 0.8042, 0.8631], ["O", 0.6092, 0.9268, 0.8448], ["N", 0.8536, 0.1587, 0.7439], ["O", 0.3333, 0.2968, 0.7719], ["Sc", 0.2611, 0.5406, 0.8873], ["O", 0.8991, 0.6338, 0.5703], ["Sc", 0.0099, 0.7226, 0.8771], ["O", 0.288, 0.0379, 0.8048], ["O", 0.1001, 0.1643, 0.7731], ["Sc", 0.0175, 0.2214, 0.5152], ["O", 0.6501, 0.6294, 0.5809], ["O", 0.6271, 0.8656, 0.5653], ["N", 0.143, 0.6276, 0.4791], ["N", 0.3836, 0.198, 0.5925], ["N", 0.8406, 0.7971, 0.8673], ["O", 0.6495, 0.3637, 0.8219], ["O", 0.5688, 0.1644, 0.6743], ["Sc", 0.7615, 0.9665, 0.8757], ["Sc", 0.7722, 0.7285, 0.9272], ["Sc", 0.2275, 0.213, 0.8201], ["O", 0.0359, 0.2333, 0.9529], ["O", 0.0876, 0.547, 0.8669], ["Sc", 0.2871, 0.8521, 0.8166], ["O", 0.6353, 0.1225, 0.4718], ["O", 0.8422, 0.3419, 0.8964], ["O", 0.8387, 0.2463, 0.4939], ["O", 0.2779, 0.7038, 0.6617], ["Sc", 0.7264, 0.4911, 0.8643], ["N", 0.8806, 0.3726, 0.5862], ["O", 0.8067, 0.0921, 0.9316], ["Sc", 0.9405, 0.1882, 0.8884], ["O", 0.1446, 0.7923, 0.5739], ["O", 0.8732, 0.8854, 0.5824], ["N", 0.4922, 0.5319, 0.7407], ["Sc", 0.436, 0.5942, 0.8004], ["Sc", 0.5176, 0.7811, 0.8695], ["O", 0.9026, 0.398, 0.9835], ["N", 0.4108, 0.922, 0.6207], ["Sc", 0.7575, 0.5027, 0.6111], ["Sc", 0.5171, 0.5631, 0.9362], ["Sc", 0.5345, 0.7771, 0.6124], ["Sc", 0.0977, 0.757, 0.7465], ["Sc", 0.4942, 0.33, 0.8567], ["O", 0.2098, 0.5208, 0.567], ["O", 0.5731, 0.6879, 0.9781], ["O", 0.5198, 0.5849, 0.4927], ["Sc", 0.6982, 0.7274, 0.6983], ["O", 0.8408, 0.1057, 0.6492], ["O", 0.4718, 0.9741, 0.5044], ["O", 0.8078, 0.6444, 0.6528], ["O", 0.6603, 0.1476, 0.5852], ["N", 0.3738, 0.8645, 0.9794], ["Sc", 0.5189, 0.5261, 0.5561], ["N", 0.8477, 0.1004, 0.8387], ["O", 0.6418, 0.3994, 0.6536], ["O", 0.4164, 0.3847, 0.9813], ["Sc", 0.2326, 0.8553, 0.6271], ["Sc", 0.245, 0.1649, 0.6367], ["Sc", 0.7624, 0.267, 0.5529], ["O", 0.2059, 0.0276, 0.5921], ["Sc", 0.7344, 0.9919, 0.6063], ["Sc", 0.0142, 0.4971, 0.5705], ["N", 0.3809, 0.6695, 0.9087]]}, "structure_after_r2scan": {"lattice_angstrom": [[11.106, 0.0, 0.0], [0.0, 11.106, 0.0], [0.0, 0.0, 30.74]], "sites_fractional": [["Si", 0.9783, 0.9717, 0.4553], ["Ge", 0.2718, 0.2816, 0.4582], ["Si", 0.0444, 0.5057, 0.4636], ["Ge", 0.2309, 0.7248, 0.447], ["Si", 0.5246, 0.0237, 0.4587], ["Ge", 0.7415, 0.2224, 0.4472], ["Si", 0.463, 0.4823, 0.4578], ["Ge", 0.7651, 0.7712, 0.4463], ["Si", 0.1269, 0.3765, 0.4085], ["Ge", 0.3797, 0.1273, 0.4127], ["Si", 0.118, 0.8735, 0.4079], ["Ge", 0.3771, 0.6156, 0.4039], ["Si", 0.6152, 0.377, 0.4125], ["Ge", 0.8854, 0.1134, 0.4045], ["Si", 0.6169, 0.8823, 0.4065], ["Ge", 0.8881, 0.6109, 0.4138], ["Si", 0.0054, 0.2506, 0.3626], ["Ge", 0.248, 0.002, 0.3646], ["Si", 0.9998, 0.7442, 0.3635], ["Ge", 0.2441, 0.4969, 0.36], ["Si", 0.5019, 0.2499, 0.3642], ["Ge", 0.7457, 0.9991, 0.3601], ["Si", 0.5016, 0.7489, 0.3619], ["Ge", 0.7467, 0.4991, 0.3654], ["Si", 0.1223, 0.125, 0.3161], ["Ge", 0.3778, 0.375, 0.3161], ["Si", 0.1223, 0.625, 0.3161], ["Ge", 0.3778, 0.875, 0.3161], ["Si", 0.6223, 0.125, 0.3161], ["Ge", 0.8778, 0.375, 0.3161], ["Si", 0.6223, 0.625, 0.3161], ["Ge", 0.8778, 0.875, 0.3161], ["Si", 0.0027, 0.0, 0.271], ["Ge", 0.2472, 0.25, 0.271], ["Si", 0.0027, 0.5, 0.271], ["Ge", 0.2472, 0.75, 0.271], ["Si", 0.5027, 0.0, 0.271], ["Ge", 0.7472, 0.25, 0.271], ["Si", 0.5027, 0.5, 0.271], ["Ge", 0.7472, 0.75, 0.271], ["Si", 0.1223, 0.375, 0.2258], ["Ge", 0.3778, 0.125, 0.2258], ["Si", 0.1223, 0.875, 0.2258], ["Ge", 0.3778, 0.625, 0.2258], ["Si", 0.6223, 0.375, 0.2258], ["Ge", 0.8778, 0.125, 0.2258], ["Si", 0.6223, 0.875, 0.2258], ["Ge", 0.8778, 0.625, 0.2258], ["Si", 0.0027, 0.25, 0.1806], ["Ge", 0.2472, 0.0, 0.1806], ["Si", 0.0027, 0.75, 0.1806], ["Ge", 0.2472, 0.5, 0.1806], ["Si", 0.5027, 0.25, 0.1806], ["Ge", 0.7472, 0.0, 0.1806], ["Si", 0.5027, 0.75, 0.1806], ["Ge", 0.7472, 0.5, 0.1806], ["Si", 0.1223, 0.125, 0.1355], ["Ge", 0.3778, 0.375, 0.1355], ["Si", 0.1223, 0.625, 0.1355], ["Ge", 0.3778, 0.875, 0.1355], ["Si", 0.6223, 0.125, 0.1355], ["Ge", 0.8778, 0.375, 0.1355], ["Si", 0.6223, 0.625, 0.1355], ["Ge", 0.8778, 0.875, 0.1355], ["Si", 0.0006, 0.0043, 0.088], ["Ge", 0.2479, 0.2447, 0.091], ["Si", 0.0064, 0.5001, 0.0892], ["Ge", 0.2419, 0.7496, 0.0877], ["Si", 0.5062, 0.0037, 0.0902], ["Ge", 0.7516, 0.242, 0.0896], ["Si", 0.4972, 0.5073, 0.0903], ["Ge", 0.7494, 0.7519, 0.0872], ["Si", 0.1223, 0.3654, 0.0455], ["Ge", 0.3845, 0.131, 0.0453], ["Si", 0.1271, 0.8884, 0.0419], ["Ge", 0.3688, 0.6233, 0.0405], ["Si", 0.6298, 0.3846, 0.0508], ["Ge", 0.8701, 0.1157, 0.0379], ["Si", 0.6227, 0.8839, 0.0427], ["Ge", 0.8982, 0.6382, 0.0416], ["Si", 0.9756, 0.2719, 0.0008], ["Ge", 0.2833, 0.987, 0.997], ["Si", 0.0065, 0.7819, 0.991], ["Ge", 0.2556, 0.4564, 0.9914], ["Si", 0.4978, 0.278, 0.0065], ["Ge", 0.7609, 0.9689, 0.9798], ["Si", 0.4818, 0.7752, 0.0023], ["Ge", 0.7677, 0.4949, 0.0037], ["Sc", 0.9275, 0.0364, 0.7838], ["Sc", 0.9532, 0.7031, 0.628], ["O", 0.8786, 0.844, 0.9745], ["O", 0.8864, 0.5805, 0.9199], ["Sc", 0.2114, 0.5471, 0.635], ["O", 0.5837, 0.1505, 0.8743], ["Sc", 0.676, 0.225, 0.923], ["N", 0.032, 0.5313, 0.6379], ["N", 0.52, 0.0919, 0.7886], ["Sc", 0.749, 0.7214, 0.5552], ["O", 0.3584, 0.4488, 0.8441], ["Sc", 0.4408, 0.0028, 0.6711], ["O", 0.962, 0.7008, 0.6962], ["O", 0.5133, 0.654, 0.6792], ["O", 0.8743, 0.8755, 0.4693], ["N", 0.3715, 0.3884, 0.4871], ["Sc", 0.2235, 0.6694, 0.5396], ["O", 0.648, 0.8553, 0.6523], ["O", 0.2286, 0.0581, 0.949], ["Sc", 0.475, 0.476, 0.6807], ["O", 0.3719, 0.8794, 0.8721], ["Sc", 0.9947, 0.5023, 0.8031], ["O", 0.0818, 0.7488, 0.9467], ["O", 0.7594, 0.5713, 0.7366], ["O", 0.2922, 0.4384, 0.6779], ["Sc", 0.0053, 0.9459, 0.5704], ["Sc", 0.9823, 0.2508, 0.726], ["Sc", 0.9315, 0.0016, 0.6852], ["N", 0.4326, 0.7541, 0.7961], ["Sc", 0.3529, 0.7319, 0.7239], ["N", 0.2502, 0.5988, 0.7618], ["O", 0.8605, 0.3286, 0.6801], ["Sc", 0.7795, 0.6884, 0.8011], ["Sc", 0.9289, 0.2278, 0.6236], ["O", 0.66, 0.2756, 0.7505], ["Sc", 0.4465, 0.0409, 0.85], ["O", 0.0155, 0.9234, 0.7398], ["Sc", 0.198, 0.2209, 0.92], ["O", 0.6837, 0.7411, 0.4948], ["O", 0.2595, 0.0313, 0.6799], ["O", 0.6087, 0.5942, 0.8161], ["Sc", 0.9855, 0.4256, 0.9188], ["O", 0.9717, 0.6805, 0.7954], ["O", 0.1913, 0.2307, 0.506], ["O", 0.6308, 0.6191, 0.8986], ["O", 0.0096, 0.4182, 0.5042], ["O", 0.0223, 0.9025, 0.6395], ["Sc", 0.2657, 0.333, 0.5586], ["O", 0.0996, 0.2735, 0.5878], ["O", 0.0438, 0.153, 0.6725], ["Sc", 0.5127, 0.2627, 0.6116], ["Sc", 0.6789, 0.1746, 0.8088], ["Sc", 0.7196, 0.2108, 0.6933], ["N", 0.0338, 0.4258, 0.7431], ["Sc", 0.2781, 0.7968, 0.92], ["Sc", 0.2282, 0.4286, 0.7383], ["O", 0.5756, 0.3888, 0.9106], ["Sc", 0.4717, 0.2368, 0.7458], ["Sc", 0.6596, 0.4518, 0.7712], ["Sc", 0.5537, 0.8958, 0.7742], ["O", 0.6099, 0.3629, 0.563], ["Sc", 0.4953, 0.7713, 0.5145], ["O", 0.9204, 0.1095, 0.5707], ["Sc", 0.3636, 0.0194, 0.564], ["O", 0.4567, 0.8876, 0.7182], ["O", 0.3388, 0.1911, 0.8694], ["N", 0.0873, 0.2319, 0.8679], ["O", 0.2229, 0.8383, 0.7503], ["Sc", 0.9166, 0.5147, 0.6946], ["O", 0.3143, 0.7781, 0.4941], ["O", 0.7061, 0.806, 0.7562], ["N", 0.1917, 0.4295, 0.9369], ["O", 0.6822, 0.8856, 0.9358], ["O", 0.3984, 0.4202, 0.5987], ["O", 0.8226, 0.4969, 0.8174], ["Sc", 0.1888, 0.0125, 0.7428], ["O", 0.4026, 0.6765, 0.5648], ["O", 0.5781, 0.1972, 0.9741], ["O", 0.0278, 0.0303, 0.5002], ["O", 0.1726, 0.7355, 0.8647], ["O", 0.5935, 0.9001, 0.8427], ["N", 0.8447, 0.1197, 0.7355], ["O", 0.293, 0.2638, 0.7644], ["Sc", 0.2419, 0.5398, 0.8821], ["O", 0.8832, 0.6094, 0.5705], ["Sc", 0.9926, 0.6958, 0.8809], ["O", 0.2605, 0.0134, 0.8067], ["O", 0.0743, 0.1418, 0.7715], ["Sc", 0.0081, 0.2141, 0.5232], ["O", 0.6253, 0.6055, 0.5844], ["O", 0.6012, 0.8388, 0.5663], ["N", 0.136, 0.62, 0.4784], ["N", 0.3491, 0.1828, 0.5932], ["N", 0.8266, 0.7768, 0.867], ["O", 0.6247, 0.3488, 0.8282], ["O", 0.5195, 0.1688, 0.6828], ["Sc", 0.7444, 0.9444, 0.876], ["Sc", 0.7523, 0.7141, 0.9318], ["Sc", 0.2069, 0.1887, 0.8185], ["O", 0.0237, 0.235, 0.9521], ["O", 0.0581, 0.5179, 0.8652], ["Sc", 0.2707, 0.8261, 0.8176], ["O", 0.6308, 0.1195, 0.4722], ["O", 0.827, 0.3274, 0.8963], ["O", 0.8309, 0.2389, 0.4954], ["O", 0.2526, 0.7107, 0.6646], ["Sc", 0.7119, 0.4725, 0.8693], ["N", 0.8504, 0.3489, 0.584], ["O", 0.7984, 0.0804, 0.9329], ["Sc", 0.9247, 0.171, 0.888], ["O", 0.1209, 0.7646, 0.5808], ["O", 0.8473, 0.8558, 0.583], ["N", 0.4801, 0.4425, 0.7457], ["Sc", 0.4156, 0.5582, 0.794], ["Sc", 0.5126, 0.7401, 0.8598], ["O", 0.8894, 0.3882, 0.9855], ["N", 0.3939, 0.9081, 0.6152], ["Sc", 0.7305, 0.4724, 0.6117], ["Sc", 0.5063, 0.5486, 0.9404], ["Sc", 0.5095, 0.7597, 0.6169], ["Sc", 0.0703, 0.7352, 0.7437], ["Sc", 0.4731, 0.3172, 0.8633], ["O", 0.1897, 0.5068, 0.5676], ["O", 0.5762, 0.6871, 0.9754], ["O", 0.5125, 0.5808, 0.4929], ["Sc", 0.6902, 0.7081, 0.6973], ["O", 0.8029, 0.0865, 0.6482], ["O", 0.4673, 0.966, 0.5029], ["O", 0.7882, 0.6117, 0.6517], ["O", 0.6224, 0.1243, 0.587], ["N", 0.3733, 0.8582, 0.9767], ["Sc", 0.4972, 0.5078, 0.5552], ["N", 0.8295, 0.082, 0.8386], ["O", 0.6132, 0.3804, 0.6532], ["O", 0.4101, 0.3796, 0.9814], ["Sc", 0.2094, 0.8609, 0.6309], ["Sc", 0.1958, 0.1437, 0.6282], ["Sc", 0.7333, 0.2374, 0.5514], ["O", 0.1807, 0.0085, 0.5845], ["Sc", 0.7069, 0.9657, 0.6057], ["Sc", 0.9964, 0.47, 0.5734], ["N", 0.3797, 0.6451, 0.908]]}, "definitions": "The barrier for holes is the channel's valence edge less the insulator's, and that for electrons is the insulator's conduction edge less the channel's. By our own rule, the glass's valence edge passes over one filled level for every 20 anions, which in oxides usually puts it 0.2 to 0.7 eV under the highest, and with nitrogen can put it further. Its conduction edge passes over up to as many empty levels that are spread over fewer than ten atoms.", "run_times": ["r²SCAN and HSE06 on the channel's crystal in our DFT code (8 atoms): 40 s on 16 vCPUs (AMD EPYC).", "melt, quench and vibrations of the glass with PET-MAD, 6 runs (111 atoms): 2,150 to 3,052 s each on 4 vCPUs (AMD EPYC).", "r²SCAN relaxation of the glass in our DFT code, 6 runs (111 atoms): 110 to 564 s each on 16 vCPUs (AMD EPYC).", "levels of the glass in our DFT code, once with HSE06 and twice with dielectric-dependent PBE0, 6 runs (111 atoms): 247 to 531 s each on 16 vCPUs (AMD EPYC).", "melt and quench of the insulator on the channel with PET-MAD, 10 runs (230 atoms): 503 to 1,784 s each on 16 vCPUs (AMD EPYC, Intel Xeon).", "r²SCAN relaxation of the stack in our DFT code, 10 runs (230 atoms): 162 to 500 s each on 16 vCPUs (AMD EPYC, Intel Xeon)."]}